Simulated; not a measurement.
{"formula": "Y2Rh5Ge2Bi", "space_group": "P4/mbm", "property": "relaxed structure and formation energy", "method": {"name": "r²SCAN", "program": "our DFT code", "known_error": "On alloys and other crystals with few anions or none in our tests, it missed measured formation enthalpies by 0.05 eV per atom and volumes by 1.5% on average. Its competing phases and elements may have used any of our builds. Put on one zero, their energies agreed within 0.13 meV per atom in nine of ten, but about one magnetic run in fifty ended in another state."}, "notes": ["A learned potential took the relaxation's first steps, and DFT finished it. No distortion of lower symmetry was looked for, except any that an order of spins or orbitals brings, so the crystal may be unstable against one.", "The values with spin–orbit coupling rest on a further run, with no atom moved. All the others leave it out. In our tests on six compounds, our DFT code and VASP differed by 0.01 eV per atom on average in the coupling's effect on the formation energy.", "The hull is built from a list of measured and predicted phases of these elements, in the same method. Most of those were relaxed by a learned potential and then loosely by DFT, which in a few left the potential's cell as it was.", "In our tests the cohesive energies of 22 transition metals missed by 0.4 eV per atom on average, and a compound carries its elements' errors in proportion.", "Without spin–orbit coupling, which lowers free atoms of Tl, Pb, Bi and Po, the cohesive energy is too high.", "The states at the Fermi level are averaged over about 0.1 eV.", "A label such as Rh1 counts that element's sites, in the structure's order.", "Our list of phases has no other structure of this formula, so none was compared."], "structure": {"cell": {"a": 9.858, "c": 3.641}, "sites": [["Y", "4g", 0.1761, 0.6761, 0], ["Rh", "2c", 0, 0.5, 0.5], ["Rh", "8j", 0.0691, 0.2176, 0.5], ["Ge", "4g", 0.3794, 0.8794, 0], ["Bi", "2a", 0, 0, 0]], "relaxed_in": "r²SCAN", "before_relaxation": {"source": "a calculated one from the Alexandria database", "space_group": "P4/mbm", "cell": {"a": 9.899, "c": 3.696}, "sites": [["Y", "4g", 0.1764, 0.6764, 0], ["Rh", "2c", 0, 0.5, 0.5], ["Rh", "8j", 0.0696, 0.2172, 0.5], ["Ge", "4g", 0.3799, 0.8799, 0], ["Bi", "2a", 0, 0, 0]]}}, "values": {"formation_energy_eV_per_atom": -0.755, "energy_above_hull_meV_per_atom": 56, "cohesive_energy_eV_per_atom": 5.3, "band_gap_eV": 0.0, "states_at_fermi_level_per_eV_per_atom": 0.66, "unenhanced_sommerfeld_coefficient_mJ_per_K2_per_mol_of_atoms": 1.55, "density_g_per_cm3": 9.82, "volume_Å3_per_atom": 17.69, "magnetic_order": "none", "formation_energy_with_spin_orbit_eV_per_atom": -0.735, "band_gap_with_spin_orbit_eV": 0.0, "states_at_fermi_level_with_spin_orbit_per_eV_per_atom": 0.66, "dimensions_of_bonding": 3, "is_polar": false, "nearest_neighbours_Å": {"Rh–Ge": 2.47, "Y–Ge": 2.83, "Rh–Bi": 2.9}, "neighbours": {"Y": "3 Ge (1 at 2.83 and 2 at 2.98 Å), 10 Rh (2 at 3.06, 4 at 3.13 and 4 at 3.20 Å), 2 Bi at 3.63 Å and 2 Y at 3.64 Å", "Rh1": "4 Ge at 2.48 Å, 4 Rh at 2.87 Å and 4 Y at 3.06 Å", "Rh2": "2 Ge at 2.47 Å (95° apart), 4 Rh (1 at 2.87, 1 at 2.97 and 2 at 3.18 Å), 2 Bi at 2.90 Å and 4 Y (2 at 3.13 and 2 at 3.20 Å)", "Ge": "6 Rh (4 at 2.47 and 2 at 2.48 Å) and 3 Y (1 at 2.83 and 2 at 2.98 Å)", "Bi": "8 Rh at 2.90 Å, 4 Y at 3.63 Å and 2 Bi at 3.64 Å"}, "shortest_distances_of_other_pairs_Å": {"Ge–Ge": 3.36, "Ge–Bi": 3.92}, "lowest_mixture_of_other_formulas": [{"formula": "YRh4Ge2", "space_group": "Pnma", "share_of_atoms": 0.7, "formation_energy_eV_per_atom": -0.792, "structure_is_from": "the Materials Project"}, {"formula": "YRhBi", "space_group": "F-43m", "share_of_atoms": 0.3, "formation_energy_eV_per_atom": -0.853, "structure_is_from": "our own calculations"}], "energy_above_that_mixture_meV_per_atom": 56}, "notes_on_the_results": {"notes": ["The formation energy is relative to hcp Y (ferromagnetic in r²SCAN, unlike the real metal; the moments lower that metal by about 40 meV per Y atom), fcc Rh, diamond Ge and rhombohedral Bi.", "No lower state came from starting with parallel or opposed spins."]}, "run_times": {"relaxation_and_ground_state": ["The learned potential PET-MAD, first guess at the structure, which DFT may not use (20 atoms): 12 s on 4 vCPUs (AMD EPYC).", "Our DFT code, r²SCAN single point, 6 runs (20 atoms): from 23 s (90 k-points, light settings) to 59 s (90 k-points, spin-polarised, light settings) on 4 vCPUs (Intel Xeon), summing to 4.5 min.", "Our DFT code, r²SCAN single point, 6 runs: from 14 s (20 atoms, 90 k-points, spin-polarised, light settings) to 34 s (40 atoms, 54 k-points, spin-polarised, light settings) on 16 vCPUs (Intel Xeon), summing to 2.1 min.", "Our DFT code, r²SCAN relaxation, 2 runs (20 atoms, 4 steps): 24 s (108 k-points) and 40 s (252 k-points) on 16 vCPUs (Intel Xeon).", "Our DFT code, r²SCAN single point with band energies (20 atoms, 126 k-points, bands at 87 k-points): 30 s on 16 vCPUs (Intel Xeon).", "Our DFT code, r²SCAN single point with density of states (20 atoms, 72 k-points, 576-point k-mesh for the density of states): 19 s on 16 vCPUs (Intel Xeon).", "Our DFT code, r²SCAN+SOC single point with density of states (20 atoms, 72 k-points, 576-point k-mesh for the density of states): 97 s on 16 vCPUs (Intel Xeon).", "Together these used 1.8 vCPU-hours."]}}